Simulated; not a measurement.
{"formula": "La2Rh5Cu5", "space_group": "Pmmm", "property": "relaxed structure and formation energy", "method": {"name": "r²SCAN", "program": "dft", "known_error": "On alloys and other crystals with few anions or none in our tests, it missed measured formation enthalpies by 0.05 eV per atom and volumes by 1.5% on average. Its competing phases and elements may have used any of our builds. Put on one zero, their energies agreed within 0.13 meV per atom in nine of ten, but about one magnetic run in fifty ended in another state."}, "notes": ["A learned potential took the relaxation's first steps, and DFT finished it. No distortion of lower symmetry was looked for, except any that an order of spins or orbitals brings, so the crystal may be unstable against one.", "The hull is built from a list of measured and predicted phases of these elements, in the same method. Most of those were relaxed by a learned potential and then loosely by DFT, which in a few left the potential's cell as it was.", "In our tests the cohesive energies of 22 transition metals missed by 0.4 eV per atom on average, and a compound carries its elements' errors in proportion.", "The states at the Fermi level are averaged over about 0.1 eV.", "A label such as La1 counts that element's sites, in the structure's order.", "The formation energy is relative to double hcp La, fcc Rh and fcc Cu.", "Our list of phases has no other structure of this formula, so none was compared."], "structure": {"cell": {"a": 4.039, "b": 5.366, "c": 9.004}, "sites": [["La", "1a", 0, 0, 0], ["La", "1g", 0, 0.5, 0.5], ["Rh", "1d", 0.5, 0, 0.5], ["Rh", "4v", 0.5, 0.2523, 0.246], ["Cu", "1f", 0.5, 0.5, 0], ["Cu", "2q", 0, 0, 0.3326], ["Cu", "2r", 0, 0.5, 0.1635]], "relaxed_in": "r²SCAN", "before_relaxation": {"source": "a calculated one from the Alexandria database", "space_group": "Pmmm", "cell": {"a": 4.098, "b": 5.402, "c": 9.082}, "sites": [["La", "1a", 0, 0, 0], ["La", "1g", 0, 0.5, 0.5], ["Rh", "1d", 0.5, 0, 0.5], ["Rh", "4v", 0.5, 0.2517, 0.2457], ["Cu", "1f", 0.5, 0.5, 0], ["Cu", "2q", 0, 0, 0.333], ["Cu", "2r", 0, 0.5, 0.1636]]}}, "values": {"formation_energy_eV_per_atom": -0.361, "energy_above_hull_meV_per_atom": 9, "cohesive_energy_eV_per_atom": 4.91, "band_gap_eV": 0.0, "states_at_fermi_level_per_eV_per_atom": 0.62, "unenhanced_sommerfeld_coefficient_mJ_per_K2_per_mol_of_atoms": 1.45, "density_g_per_cm3": 9.45, "volume_Å3_per_atom": 16.26, "magnetic_order": "none", "dimensions_of_bonding": 3, "is_polar": false, "nearest_neighbours_Å": {"Cu–Cu": 2.5, "Rh–Cu": 2.52, "La–Cu": 2.99}, "neighbours": {"La1": "10 Cu (2 at 2.99, 4 at 3.06 and 4 at 3.36 Å), 8 Rh at 3.29 Å and 2 La at 4.04 Å", "La2": "6 Cu (2 at 3.03 and 4 at 3.08 Å), 12 Rh (8 at 3.33 and 4 at 3.36 Å) and 2 La at 4.04 Å", "Rh1": "4 Cu at 2.52 Å, 4 Rh at 2.66 Å and 4 La at 3.36 Å [icosahedron]", "Rh2": "5 Cu (2 at 2.53, 2 at 2.55 and 1 at 2.58 Å), 3 Rh (2 at 2.66 and 1 at 2.71 Å) and 4 La (2 at 3.29 and 2 at 3.33 Å) [icosahedron]", "Cu1": "4 Cu at 2.50 Å, 4 Rh at 2.58 Å and 4 La at 3.36 Å [icosahedron]", "Cu2": "6 Rh (2 at 2.52 and 4 at 2.55 Å), 3 La (1 at 2.99 and 2 at 3.08 Å) and 3 Cu (1 at 3.01 and 2 at 3.09 Å)", "Cu3": "5 Cu (2 at 2.50, 1 at 2.94 and 2 at 3.09 Å), 4 Rh at 2.53 Å and 3 La (1 at 3.03 and 2 at 3.06 Å)"}, "lowest_mixture_of_other_formulas": [{"formula": "La3Rh7Cu2", "space_group": "R-3m", "share_of_atoms": 0.6, "formation_energy_eV_per_atom": -0.554, "structure_is_from": "Alexandria"}, {"formula": "Cu", "share_of_atoms": 0.3}, {"formula": "LaRh4Cu", "space_group": "P-6m2", "share_of_atoms": 0.1, "formation_energy_eV_per_atom": -0.375, "structure_is_by_analogy": true}], "energy_above_that_mixture_meV_per_atom": 9}, "notes_on_the_results": {"notes": ["The relaxed crystal is itself among the listed phases, one from Alexandria.", "No lower state came from starting with parallel or opposed spins."]}, "run_times": {"relaxation_and_ground_state": ["The learned potential PET-MAD, first guess at the structure, which DFT may not use (12 atoms): 12 s on 4 vCPUs (AMD EPYC).", "r²SCAN single point, 11 runs (12 atoms): from 11 s (160 k-points, light settings) to 43 s (168 k-points, spin-polarised, light settings) on 4 vCPUs (AMD EPYC), summing to 4.5 min.", "r²SCAN single point, 3 runs (24 atoms, spin-polarised, light settings): from 19 s (96 k-points) to 20 s (80 k-points) on 16 vCPUs (AMD EPYC), summing to 59 s.", "r²SCAN relaxation (12 atoms, 180 k-points, 5 steps): 12 s on 16 vCPUs (AMD EPYC).", "r²SCAN single point with band energies (12 atoms, 210 k-points, bands at 209 k-points): 13 s on 16 vCPUs (AMD EPYC).", "Together these used 41 vCPU-minutes."]}}